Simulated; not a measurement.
{"formula": "NaTl2HgCl5", "space_group": "Cmc2_1", "property": "relaxed structure and formation energy", "method": {"name": "r²SCAN+rVV10", "program": "our DFT code"}, "notes": ["The values with spin–orbit coupling rest on a further run, with no atom moved. All the others leave it out. In our tests on six compounds, our DFT code and VASP differed by 0.01 eV per atom on average in the coupling's effect on the formation energy.", "The hull is built from a list of measured and predicted phases of these elements, in the same method. Most of those were relaxed by a learned potential and then loosely by DFT, which in a few left the potential's cell as it was.", "Without spin–orbit coupling, which lowers free atoms of Tl, Pb, Bi and Po, the cohesive energy is too high.", "A label such as Tl1 counts that element's sites, in the structure's order.", "The formation energy is relative to bcc Na, hcp Tl, solid Hg and Cl₂ molecules.", "Our list of phases has no other structure of this formula, so none was compared.", "Without spin–orbit coupling, the gap in r²SCAN+rVV10 of a halide of Tl or Pb is typically about 10% too narrow."], "structure": {"cell": {"a": 4.157, "b": 17.402, "c": 13.507}, "sites": [["Na", "4a", 0, 0.026, 0], ["Tl", "4a", 0, 0.3591, 0.162], ["Tl", "4a", 0, 0.3992, 0.7702], ["Hg", "4a", 0, 0.2878, 0.4437], ["Cl", "4a", 0, 0.0116, 0.6854], ["Cl", "4a", 0, 0.1397, 0.4596], ["Cl", "4a", 0, 0.1829, 0.0732], ["Cl", "4a", 0, 0.2227, 0.8084], ["Cl", "4a", 0, 0.4341, 0.3958]], "relaxed_in": "r²SCAN+rVV10", "before_relaxation": {"source": "a calculated one from the Alexandria database", "space_group": "Cmc2_1", "cell": {"a": 4.255, "b": 17.573, "c": 14.489}, "sites": [["Na", "4a", 0, 0.0397, 0], ["Tl", "4a", 0, 0.3605, 0.1618], ["Tl", "4a", 0, 0.4094, 0.7835], ["Hg", "4a", 0, 0.2796, 0.43], ["Cl", "4a", 0, 0.0071, 0.6737], ["Cl", "4a", 0, 0.1324, 0.4527], ["Cl", "4a", 0, 0.1958, 0.0499], ["Cl", "4a", 0, 0.2294, 0.7984], ["Cl", "4a", 0, 0.4285, 0.394]]}}, "values": {"formation_energy_eV_per_atom": -1.266, "energy_above_hull_meV_per_atom": 50, "cohesive_energy_eV_per_atom": 2.73, "band_gap_eV": 2.2, "gap_is_direct": true, "least_direct_gap_eV": 2.2, "density_g_per_cm3": 5.5, "volume_Å3_per_atom": 27.14, "magnetic_order": "none", "formation_energy_with_spin_orbit_eV_per_atom": -1.222, "band_gap_with_spin_orbit_eV": 2.19, "least_direct_gap_with_spin_orbit_eV": 2.19, "dimensions_of_bonding": 3, "is_polar": true, "nearest_neighbours_Å": {"Hg–Cl": 2.59, "Na–Cl": 2.59, "Tl–Cl": 3.07}, "neighbours": {"Na": "5 Cl at 2.59 to 2.93 Å [distorted NaCl₅ trigonal bipyramid]", "Tl1": "8 Cl at 3.08 to 3.43 Å", "Tl2": "8 Cl at 3.07 to 3.67 Å", "Hg": "6 Cl at 2.59 to 2.77 Å [HgCl₆ octahedron, angles 82 to 98°]", "Cl1": "1 Na at 2.59 Å and 4 Tl (2 at 3.07 and 2 at 3.08 Å)", "Cl2": "1 Hg at 2.59 Å, 1 Na at 2.93 Å and 4 Tl (2 at 3.36 and 2 at 3.43 Å)", "Cl3": "2 Hg at 2.76 Å, 1 Na at 2.90 Å and 3 Tl (1 at 3.29 and 2 at 3.67 Å)", "Cl4": "2 Hg at 2.77 Å (97° apart) and 3 Tl (1 at 3.11 and 2 at 3.20 Å)", "Cl5": "2 Na at 2.60 Å, 1 Hg at 2.63 Å and 2 Tl at 3.36 and 3.42 Å"}, "shortest_distances_of_other_pairs_Å": {"Na–Hg": 3.92}, "lowest_mixture_of_other_formulas": [{"formula": "Tl4HgCl6", "space_group": "P4/mnc", "share_of_atoms": 0.407, "formation_energy_eV_per_atom": -1.131, "structure_is_by_analogy": true}, {"formula": "TlHgCl3", "space_group": "Pnma", "share_of_atoms": 0.37, "formation_energy_eV_per_atom": -1.022, "structure_is_from": "the Materials Project"}, {"formula": "NaCl", "space_group": "Fm-3m", "share_of_atoms": 0.222, "formation_energy_eV_per_atom": -2.147, "structure_is_from": "the Materials Project"}], "energy_above_that_mixture_meV_per_atom": 50}, "notes_on_the_results": {"notes": ["DFT reaches this structure both by itself and after a learned potential has taken the relaxation's first steps. No distortion of lower symmetry was looked for, except any that an order of spins or orbitals brings, so the crystal may be unstable against one.", "Through its 5 Cl, Na shares edges with 6 Tl and 2 Hg, and corners with 2 Na (Na–Cl–Na 106°), 3 Tl and 1 Hg. Through its 8 Cl, Tl1 shares faces with 3 Tl and 1 Hg, edges with 2 Na, 3 Tl and 2 Hg, and corners with 3 Na, 4 Tl and 2 Hg. Through its 8 Cl, Tl2 shares faces with 3 Tl, edges with 4 Na, 3 Tl and 3 Hg, and corners with 4 Tl and 3 Hg. Through its 6 Cl, Hg shares a face with 1 Tl, edges with 2 Na, 5 Tl and 2 Hg, and corners with 1 Na and 5 Tl.", "No moments survive from a start with parallel spins.", "The band gap is direct, at Γ."], "on_the_method": {"known_error": "On compounds with a large volume per atom in our tests, it missed measured formation enthalpies by 0.06 eV per atom and volumes by 1.7% on average. Its competing phases and elements may have used any of our builds. Put on one zero, their energies agreed within 0.13 meV per atom in nine of ten, but about one magnetic run in fifty ended in another state."}}, "run_times": {"relaxation_and_ground_state": ["The learned potential PET-MAD, first guess at the structure, which DFT may not use (18 atoms): 13 s on 4 vCPUs (AMD EPYC).", "Our DFT code, r²SCAN+rVV10 single point, 3 runs (18 atoms, 20 k-points): from 33 s to 35 s (spin-polarised) on 4 vCPUs (Intel Xeon), summing to 1.7 min.", "Our DFT code, r²SCAN+rVV10 relaxation, 4 runs (18 atoms): from 11 s (20 k-points, 2 steps) to 32 s (20 k-points, 9 steps) on 16 vCPUs (Intel Xeon), summing to 85 s.", "Our DFT code, r²SCAN+rVV10 single point with band energies (18 atoms, 20 k-points, bands at 54 k-points): 31 s on 16 vCPUs (Intel Xeon).", "Our DFT code, r²SCAN+rVV10 single point with band energies (18 atoms, 20 k-points, bands at 10 k-points): 24 s on 4 vCPUs (Intel Xeon).", "Our DFT code, r²SCAN+rVV10+SOC single point with band energies (18 atoms, 20 k-points, bands at 9 k-points): 38 s on 16 vCPUs (Intel Xeon).", "Together these used 50 vCPU-minutes."]}}